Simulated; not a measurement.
{"formula": "Nb3Ge", "space_group": "Pm-3n", "property": "sound speeds, the Debye temperature, and rough estimates of the thermal conductivity", "method": {"name": "Christoffel's equation for sound, starting from the crystal as relaxed in r²SCAN+D3", "program": "dft", "run_in": "r²SCAN+D3", "by_quantity": ["Debye temperature, longitudinal speed of sound, transverse speed of sound: r²SCAN+D3, from the elastic constants"], "in_general": "The elastic constants, from strained cells in the ground state's own method, give the speeds and the Debye temperature. Cahill's model gives the conductivity of a glass, and Slack's formula a rough one for the crystal, with no scattering calculated and the anharmonicity guessed from Poisson's ratio. In our test on 51 measured crystals, with r²SCAN's elastic constants, Slack's was typically off by a factor of 2.6, either way. The ground state's own program gives the stresses. Our own scripts fit the elastic constants to them, and apply the published formulas."}, "values": {"longitudinal_sound_speed_of_a_polycrystal_in_km/s": 5.67, "shear_sound_speed_of_a_polycrystal_in_km/s": 2.78, "Debye_mean_of_the_sound_speeds_in_km/s": 3.12, "highest_sound_speed_in_any_direction_in_km/s": 5.73, "lowest_sound_speed_in_any_direction_in_km/s": 2.72, "acoustic_impedance_of_a_polycrystal_in_MRayl": 49.3, "Debye_temperature_from_the_elastic_constants_in_K": 363, "least_lattice_thermal_conductivity_at_300_K_by_Cahill's_model_in_W/(m_K)": 0.85, "lattice_thermal_conductivity_at_300_K_by_Slack's_formula_in_W/(m_K)": null}, "structure": {"cell": {"a": 5.119}, "sites": [["Nb", "6c", 0.25, 0, 0.5], ["Ge", "2a", 0, 0, 0]], "relaxed_in": "r²SCAN+D3", "starting_structure": "a calculated one from the Materials Project"}, "notes_on_the_results": {"notes": ["Sound, from the elastic constants by the DFT code's r²SCAN+D3: in a polycrystal 5.67 km/s lengthwise and 2.78 in shear, from a bulk modulus of 189 GPa, a shear modulus of 67.4 GPa and a density of 8.70 g/cm³. Its acoustic impedance is 49.3 MRayl.", "The three waves' speeds in km/s are 5.73, 2.72 and 2.72 along a. Over all directions they range from 2.72 to 5.73.", "Debye temperature: 363 K, from a mean speed of 3.12 km/s, which is over the single crystal's directions and weights the slowest waves most.", "Cahill's model gives 0.85 W/(m K) at 300 K for the conductivity that its lattice would have as a glass, which is roughly the least that it could have.", "In r²SCAN+D3 it is a metal, whose electrons carry and scatter heat, so Slack's estimate is left out."]}, "run_times": {"this_calculation": ["r²SCAN+D3 relaxation in a fixed cell for the elastic constants, 4 runs (8 atoms, 13×13×13 k-mesh, spin-polarised): from 16 s (1 step) to 8.7 min (10 steps) on 16 vCPUs, summing to 16 min."]}}